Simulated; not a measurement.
{"formula": "Sr6Mn3FeO14", "space_group": "Amm2", "property": "magnetic moments under pressure", "method": {"name": "r²SCAN+U (U = 1.7 eV on Mn and 2.5 eV on Fe), from cells of slightly less and more volume with the shape and atoms relaxed, at 0 K", "program": "dft", "known_error": "In our tests of r²SCAN on three strongly magnetic metals, the net moment's fall with pressure was within 12% of the measured one in two of them, but three times too small in YFe₂, and in 29 crystals whose d ln m/d ln V was 1 or more, another meta-GGA found no magnetic order in half, and typically differed by a factor of two in the rest."}, "notes": ["The remaining notes are on the crystal's structure and ground state.", "r²SCAN+U can choose the wrong magnetic order, or give one to a crystal that really has none."], "caution": "The crystal's structure or ground state is in some doubt; see the notes after the results.", "values": {"log_moment_slope_with_log_volume": 0.43, "hydrostatic_bulk_modulus_GPa": 145}, "structure": {"cell": {"a": 5.408, "b": 5.408, "c": 20.034}, "sites": [["Sr", "2a", 0, 0, -0.0003], ["Sr", "2a", 0, 0, 0.1824], ["Sr", "2a", 0, 0, 0.3662], ["Sr", "2b", 0.5, 0, 0.5], ["Sr", "2b", 0.5, 0, 0.6823], ["Sr", "2b", 0.5, 0, 0.8657], ["Mn", "2a", 0, 0, 0.5858], ["Mn", "2a", 0, 0, 0.7791], ["Mn", "2b", 0.5, 0, 0.28], ["Fe", "2b", 0.5, 0, 0.0866], ["O", "2a", 0, 0, 0.4907], ["O", "2a", 0, 0, 0.6835], ["O", "2a", 0, 0, 0.8741], ["O", "2b", 0.5, 0, 0.1825], ["O", "2b", 0.5, 0, 0.3746], ["O", "2b", 0.5, 0, 0.9903], ["O", "8f", 0.2484, 0.2483, 0.5871], ["O", "8f", 0.2504, 0.2497, 0.2784]], "relaxed_in": "r²SCAN+U (U = 1.7 eV on Mn and 2.5 eV on Fe)", "starting_structure": "a calculated one from the Materials Project"}, "ground_state": {"method": "r²SCAN+U", "program": "dft", "energy_above_hull_meV_per_atom": 14, "magnetic_order": "ferrimagnetic", "kind_of_order_is_decided_in_this_method": false}, "notes_on_the_results": {"notes": ["With 2% less and more volume (steps of 0.02 in ln V), and the shape and atoms relaxed, in the same magnetic order, the pressure changes by +3.05 and −2.75 GPa, which is a bulk modulus of 145 GPa. Each 1% of volume changes a by 0.33%, b by 0.33% and c by 0.35%.", "The integral of the spin density's size, which is 0.60 μB per atom, changes by −0.85% when squeezed and by +0.87% when stretched, so d ln m/d ln V is 0.43. The net moment doesn't change.", "The remaining notes are on the crystal's structure and ground state.", "The magnetic order is undecided, since the lowest states are too close to rank with confidence.", "The crystal comes out as a metal with its U, which suits insulators: a U favours moments, and an order of charges or orbitals that would open a gap can be missed."]}, "run_times": {"this_property": ["r²SCAN+U relaxation in a fixed cell, 6 runs (24 atoms, 320 k-points, spin-polarised): from 88 s (2 steps) to 2.5 min (5 steps) on 16 vCPUs (AMD EPYC), summing to 12 min."]}}